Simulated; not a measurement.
{"formula": "Rb3SiPo3", "space_group": "C2/m", "property": "electric field gradients and quadrupole couplings", "method": {"name": "r²SCAN+rVV10", "program": "dft", "known_error": "In our tests on 74 crystals, 83 quadrupole couplings of various elements lay typically 10% from the measured ones, and within 25% four times in five, though small ones can be far off."}, "notes": ["The gradients are for atoms at rest. Vzz is the tensor's principal value of largest size. A coupling is the size of eQVzz/h, for the isotope's tabulated quadrupole moment Q (Stone, IAEA, INDC(NDS)-0833, 2021). A site's number counts its element's sites in the structure's order.", "Spin–orbit coupling is left out, which can move the gradients at and beside Po. In our tests it moved some heavy elements' by next to nothing, and Bi's in Bi₂Se₃ by over half.", "We haven't compared a gradient at Po1 and Po2 with measurement, so the known error doesn't cover it.", "The remaining notes are on the crystal's structure and ground state.", "Nearly all the compounds of Po from which the hull is built are copies of like elements' compounds, so a missing competing phase is likelier than usual.", "Without spin–orbit coupling, the gap in r²SCAN+rVV10 of a compound of Pb, Bi or Po can be far wider than the real one, as it is in PbTe and Bi₂Te₃.", "With spin–orbit coupling a gap in r²SCAN+rVV10 is usually too narrow, so it needn't be nearer the real one than the gap without."], "caution": "Some of these results are doubtful; see the notes after them.", "values": {"sites": {"Rb1": {"Vzz_1e21_V_per_m2": 3.42, "asymmetry": 0.85, "Vzz_axis": "at 80° to its shortest bond (to Po)", "isotope": "87Rb", "quadrupole_coupling_size_MHz": 11.0, "highest_NQR_line_MHz": 6.15}, "Rb2": {"Vzz_1e21_V_per_m2": -4.3, "asymmetry": 0.12, "Vzz_axis": "towards a neighbouring Po", "isotope": "87Rb", "quadrupole_coupling_size_MHz": 13.9, "highest_NQR_line_MHz": 6.96}, "Rb3": {"Vzz_1e21_V_per_m2": -3.29, "asymmetry": 0.2, "Vzz_axis": "towards a neighbouring Po", "isotope": "87Rb", "quadrupole_coupling_size_MHz": 10.6, "highest_NQR_line_MHz": 5.34}, "Si": {"Vzz_1e21_V_per_m2": -2.08, "asymmetry": 0.02}, "Po1": {"Vzz_1e21_V_per_m2": 120, "asymmetry": 0.13}, "Po2": {"Vzz_1e21_V_per_m2": 114, "asymmetry": 0.04}}}, "structure": {"cell": {"a": 10.056, "b": 14.291, "c": 9.215, "beta": 115.99}, "sites": [["Rb", "4e", 0.25, 0.25, 0], ["Rb", "4h", 0, 0.1577, 0.5], ["Rb", "4i", 0.292, 0, 0.3278], ["Si", "4i", 0.3961, 0, 0.8675], ["Po", "4i", 0.1392, 0, 0.8832], ["Po", "8j", 0.0957, 0.3502, 0.2944]], "relaxed_in": "r²SCAN+rVV10", "starting_structure": "a guess, made by putting other elements into another crystal's structure, with its cell estimated from like compounds, by learned potentials and a fit to DFT's volumes"}, "ground_state": {"method": "r²SCAN+rVV10", "program": "dft", "energy_above_hull_meV_per_atom": 0, "magnetic_order": "none"}, "notes_on_the_results": {"notes": ["Where the asymmetry is near 1, Vzz's sign and axis say little."]}, "run_times": {"this_property": ["r²SCAN+rVV10 single point with electric field gradients (14 atoms, 84 k-points): 25 s on 16 vCPUs (Intel Xeon)."]}}